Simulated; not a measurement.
{"series": "Binding of C₄H₂O₄²⁻, to give M(II) with 1 × maleate, at a net charge of 0", "what_changes": "the element M", "about": "These values are gathered from the members' own records, and the series may have further members that aren't given here. A pair of members is compared in the methods that have both. The methods disagree on it if two put it in opposite orders, each by more than any stated margin, and it's otherwise too close to tell if one is within that margin. Signs are counted likewise. A percentage is null where the mean size is within the margin. Agreement between methods doesn't show that they're right.", "quantities": [{"quantity": "log₁₀ K of binding, with 12 outer waters", "methods_and_checks": ["Single points in def2-TZVPD and SMD water, with any CCSD(T) in a local approximation (DLPNO) and near its basis limit, on B3LYP-D4's structures and vibrations of the lowest forms that a learned potential proposed, at 25 °C. Any CCSD(T) has ωB97M-V's outer waters. All methods share their arrangements, which scatter by about 6 kJ/mol a solute, so small differences between members may be chance. Against 553 binding constants that were measured, or follow from measured constants, ωB97M-V's values with 12 outer waters were 2.5 powers of ten off on average (50% of their mean size), with a mean error of +1.8. The other methods' average misses were: PBE0-D3(BJ) 3.3, r²SCAN-D4 2.9, CCSD(T) 2.5 (on 131). Between like-charged cases that differ only in the ion or the ligand, the 2741 changes were off by 67% of their measured mean size, and 92% of the 1754 of a power of ten or more had the right sign. Within one oxidation state, the 2708 changes were off by 67% of their measured mean size, and 92% of the 1736 of a power of ten or more had the right sign. The check of ωB97M-V, whose marks were 2 powers of ten, 50% and 85%, was missed."], "members": [{"member": "Co", "note": "[Co(H₂O)₆]²⁺ + C₄H₂O₄²⁻ ⇌ [Co(C₄H₂O₄)(H₂O)₅] + H₂O.", "ωB97M-V": 5.5, "PBE0-D3(BJ)": 6.3, "r²SCAN-D4": 6.3}, {"member": "Ni", "note": "[Ni(H₂O)₆]²⁺ + C₄H₂O₄²⁻ ⇌ [Ni(C₄H₂O₄)(H₂O)₅] + H₂O.", "ωB97M-V": 6.2, "PBE0-D3(BJ)": 7.8, "r²SCAN-D4": 7.3}, {"member": "Cu", "note": "[Cu(H₂O)₆]²⁺ + C₄H₂O₄²⁻ ⇌ [Cu(C₄H₂O₄)(H₂O)₃] + 3 H₂O.", "ωB97M-V": 5.7, "PBE0-D3(BJ)": 7.9, "r²SCAN-D4": 7.0}, {"member": "Zn", "note": "[Zn(H₂O)₆]²⁺ + C₄H₂O₄²⁻ ⇌ [Zn(C₄H₂O₄)(H₂O)₅] + H₂O.", "ωB97M-V": 5.9, "PBE0-D3(BJ)": 7.0, "r²SCAN-D4": 6.1, "CCSD(T)": 5.8}], "agreement": {"margin": 0.5, "all methods": {"on_each_member's_sign": {"agree": 4, "disagree": 0}, "on_each_pair's_order": {"agree": 1, "disagree": 0, "too_close_to_tell": 5}}, "PBE0-D3(BJ) against ωB97M-V": {"on_each_member's_sign": {"agree": 4, "disagree": 0}, "on_each_pair's_order": {"agree": 1, "disagree": 0, "too_close_to_tell": 5}, "mean_difference": 1.42, "mean_absolute_difference_as_percent_of_the_mean_size": 24.5, "mean_absolute_difference_in_changes_between_members_as_percent_of_their_mean_size": null}, "r²SCAN-D4 against ωB97M-V": {"on_each_member's_sign": {"agree": 4, "disagree": 0}, "on_each_pair's_order": {"agree": 1, "disagree": 0, "too_close_to_tell": 5}, "mean_difference": 0.85, "mean_absolute_difference_as_percent_of_the_mean_size": 14.6, "mean_absolute_difference_in_changes_between_members_as_percent_of_their_mean_size": null}}}, {"quantity": "log₁₀ K of binding, with no outer waters", "methods_and_checks": ["Single points in def2-TZVPD and SMD water, with any CCSD(T) in a local approximation (DLPNO) and near its basis limit, on B3LYP-D4's structures and vibrations of the lowest forms that a learned potential proposed, at 25 °C. Each species' form was chosen by ωB97M-V, allowing for outer waters, and so needn't be its lowest without them, or in another method. Against 553 binding constants that were measured, or follow from measured constants, ωB97M-V's values with no outer waters were 9.3 powers of ten off on average (185% of their mean size), with a mean error of +9.3. The other methods' average misses were: PBE0-D3(BJ) 10.0, r²SCAN-D4 10.1, LC-ωPBE-D3(BJ) 10.4, CCSD(T) 9.1 (on 188). Between like-charged cases that differ only in the ion or the ligand, the 2741 changes were off by 121% of their measured mean size, and 93% of the 1754 of a power of ten or more had the right sign. Within one oxidation state, the 2708 changes were off by 120% of their measured mean size, and 93% of the 1736 of a power of ten or more had the right sign. The check of ωB97M-V, whose marks were 2 powers of ten, 50% and 85%, was missed."], "members": [{"member": "Co", "note": "[Co(H₂O)₆]²⁺ + C₄H₂O₄²⁻ ⇌ [Co(C₄H₂O₄)(H₂O)₅] + H₂O.", "ωB97M-V": 10.9, "PBE0-D3(BJ)": 11.4, "r²SCAN-D4": 12.6, "LC-ωPBE-D3(BJ)": 10.5}, {"member": "Ni", "note": "[Ni(H₂O)₆]²⁺ + C₄H₂O₄²⁻ ⇌ [Ni(C₄H₂O₄)(H₂O)₅] + H₂O.", "ωB97M-V": 12.2, "PBE0-D3(BJ)": 12.8, "r²SCAN-D4": 14.0, "LC-ωPBE-D3(BJ)": 12.0}, {"member": "Cu", "note": "[Cu(H₂O)₆]²⁺ + C₄H₂O₄²⁻ ⇌ [Cu(C₄H₂O₄)(H₂O)₃] + 3 H₂O.", "ωB97M-V": 16.0, "PBE0-D3(BJ)": 17.2, "r²SCAN-D4": 18.1, "LC-ωPBE-D3(BJ)": 18.2}, {"member": "Zn", "note": "[Zn(H₂O)₆]²⁺ + C₄H₂O₄²⁻ ⇌ [Zn(C₄H₂O₄)(H₂O)₅] + H₂O.", "ωB97M-V": 10.5, "PBE0-D3(BJ)": 10.9, "r²SCAN-D4": 11.7, "LC-ωPBE-D3(BJ)": 10.1, "CCSD(T)": 10.4}], "agreement": {"margin": 0.5, "all methods": {"on_each_member's_sign": {"agree": 4, "disagree": 0}, "on_each_pair's_order": {"agree": 5, "disagree": 0, "too_close_to_tell": 1}}, "PBE0-D3(BJ) against ωB97M-V": {"on_each_member's_sign": {"agree": 4, "disagree": 0}, "on_each_pair's_order": {"agree": 5, "disagree": 0, "too_close_to_tell": 1}, "mean_difference": 0.675, "mean_absolute_difference_as_percent_of_the_mean_size": 5.4, "mean_absolute_difference_in_changes_between_members_as_percent_of_their_mean_size": 14.0}, "r²SCAN-D4 against ωB97M-V": {"on_each_member's_sign": {"agree": 4, "disagree": 0}, "on_each_pair's_order": {"agree": 5, "disagree": 0, "too_close_to_tell": 1}, "mean_difference": 1.7, "mean_absolute_difference_as_percent_of_the_mean_size": 13.7, "mean_absolute_difference_in_changes_between_members_as_percent_of_their_mean_size": 15.7}, "LC-ωPBE-D3(BJ) against ωB97M-V": {"on_each_member's_sign": {"agree": 4, "disagree": 0}, "on_each_pair's_order": {"agree": 5, "disagree": 0, "too_close_to_tell": 1}, "mean_difference": 0.3, "mean_absolute_difference_as_percent_of_the_mean_size": 6.5, "mean_absolute_difference_in_changes_between_members_as_percent_of_their_mean_size": 44.9}}}, {"quantity": "the product's shortest bond from the centre to that ligand, in Å", "methods_and_checks": ["B3LYP-D4 in C-PCM water, with no outer waters. Each species' form was chosen by ωB97M-V, allowing for outer waters, and so needn't be its lowest without them, or in another method."], "members": [{"member": "Co", "note": "In [Co(C₄H₂O₄)(H₂O)₅].", "B3LYP-D4": 2.067}, {"member": "Ni", "note": "In [Ni(C₄H₂O₄)(H₂O)₅].", "B3LYP-D4": 2.051}, {"member": "Cu", "note": "In [Cu(C₄H₂O₄)(H₂O)₃].", "B3LYP-D4": 1.935}, {"member": "Zn", "note": "In [Zn(C₄H₂O₄)(H₂O)₅].", "B3LYP-D4": 2.038}]}]}